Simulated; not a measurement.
{"formula": "GaMo4Se8", "space_group": "Imm2", "property": "relaxed structure and formation energy", "method": {"name": "r²SCAN", "program": "dft", "known_error": "On compounds other than oxides and halides in our tests, it missed measured formation enthalpies by 0.06 eV per atom and volumes by 1.6% on average. Its competing phases and elements may have used any of our builds. Put on one zero, their energies agreed within 0.13 meV per atom in nine of ten, but about one magnetic run in fifty ended in another state."}, "notes": ["A learned potential took the relaxation's first steps, and DFT finished it. No distortion of lower symmetry was looked for, except any that an order of spins or orbitals brings, so the crystal may be unstable against one.", "The hull is built from a list of measured and predicted phases of these elements, in the same method. Most of those were relaxed by a learned potential and then loosely by DFT, which in a few left the potential's cell as it was.", "In our tests the cohesive energies of 22 transition metals missed by 0.4 eV per atom on average, and a compound carries its elements' errors in proportion.", "A label such as Mo1 counts that element's sites, in the structure's order.", "The formation energy is relative to α-Ga, bcc Mo and trigonal Se.", "r²SCAN can choose the wrong magnetic order, or give one to a crystal that really has none."], "caution": "Some of these results are doubtful; see the notes after them.", "structure": {"cell": {"a": 7.187, "b": 7.306, "c": 10.259}, "sites": [["Ga", "2a", 0, 0, 0], ["Mo", "4c", 0.192, 0, 0.4008], ["Mo", "4d", 0, 0.2016, 0.6029], ["Se", "4c", 0.2682, 0, 0.636], ["Se", "4c", 0.2717, 0, 0.1389], ["Se", "4d", 0, 0.2724, 0.8663], ["Se", "4d", 0, 0.2754, 0.3685]], "relaxed_in": "r²SCAN", "before_relaxation": {"source": "a measured one from the Crystallography Open Database", "space_group": "Imm2", "cell": {"a": 7.158, "b": 7.217, "c": 10.166}, "sites": [["Ga", "2a", 0, 0, 0], ["Mo", "4c", 0.194, 0, 0.401], ["Mo", "4d", 0, 0.211, 0.6], ["Se", "4c", 0.262, 0, 0.642], ["Se", "4c", 0.278, 0, 0.14], ["Se", "4d", 0, 0.273, 0.868], ["Se", "4d", 0, 0.285, 0.365]]}}, "values": {"formation_energy_eV_per_atom": -0.701, "energy_above_hull_meV_per_atom": 15, "cohesive_energy_eV_per_atom": 4.21, "band_gap_eV": 0.29, "gap_is_direct": false, "least_direct_gap_eV": 0.32, "density_g_per_cm3": 6.69, "volume_Å3_per_atom": 20.72, "magnetic_order": "ferromagnetic", "kind_of_order_is_decided_in_this_method": false, "net_moment_μB_per_formula_unit": 1.0, "dimensions_of_bonding": 3, "is_polar": true, "nearest_neighbours_Å": {"Ga–Se": 2.42, "Mo–Se": 2.45}, "neighbours": {"Ga": "4 Se at 2.42 Å [GaSe₄ tetrahedron]", "Mo1 and Mo2": "6 Se at 2.45 to 2.79 Å and 3 Mo at 2.76 to 2.95 Å [MoSe₆ octahedron, uneven bonds, angles 73 to 110°]", "Se1 and Se4": "3 Mo at 2.45 to 2.47 Å", "Se2 and Se3": "1 Ga at 2.42 Å and 3 Mo at 2.75 to 2.79 Å"}, "lowest_mixture_of_other_formulas": [{"formula": "MoSe2", "space_group": "R3m", "share_of_atoms": 0.824, "formation_energy_eV_per_atom": -0.749, "structure_is_from": "the Materials Project"}, {"formula": "GaSe", "space_group": "P6_3/mmc", "share_of_atoms": 0.132, "formation_energy_eV_per_atom": -0.693, "structure_is_from": "the Materials Project"}, {"formula": "Mo3Ga", "space_group": "Pm-3n", "share_of_atoms": 0.044, "formation_energy_eV_per_atom": -0.187, "structure_is_from": "the Materials Project"}], "energy_above_that_mixture_meV_per_atom": 15}, "measured": ["Measured at 45 K: a = 7.158 Å, b = 7.217 Å and c = 10.166 Å (Routledge et al., Chemistry of Materials, 2021; COD 4003984). The relaxed volume is 2.6% larger. In the measured cell, the relaxed fractional coordinates put every atom within 0.08 Å of its measured place.", "Measured: volume 20.20 Å³/atom (2 K, diffraction)."], "notes_on_the_results": {"notes": ["Through its 4 Se, Ga shares corners with 12 Mo. Through its 6 Se, each Mo shares edges with 6 Mo, and corners with 3 Ga.", "Another structure of this formula, a measured one (COD 4003989) in space group F-43m, lies 2 meV per atom below the crystal, which counts as a tie, and has nearly the same volume.", "The magnetic order is undecided, since the lowest states are too close to rank with confidence.", "The gap depends on the order: in r²SCAN and on the same k-points, another state, with opposed spins and no net moment, has a gap that is 0.07 eV wider.", "The band gap is indirect, from the zone-boundary point k = (0.5, 0.5, 0) to Γ. Both edges of the gap belong to the minority spin. The least direct gap within one spin lies at the zone-boundary point k = (0.5, 0.5, 0). Here k is in the reciprocal axes of the conventional cell.", "In r²SCAN, a gap as narrow as this crystal's is often half the real one, or less."]}, "run_times": {"relaxation_and_ground_state": ["The learned potential PET-MAD, first guess at the structure, which DFT may not use (13 atoms): 12 s on 4 vCPUs (AMD EPYC).", "r²SCAN single point, 10 runs: from 12 s (13 atoms, 48 k-points, light settings) to 43 s (26 atoms, 24 k-points, spin-polarised, light settings) on 4 vCPUs (AMD EPYC), summing to 4.2 min.", "r²SCAN single point, 6 runs (spin-polarised): from 15 s (13 atoms, 48 k-points, light settings) to 26 s (13 atoms, 6×6×6 k-mesh) on 16 vCPUs (AMD EPYC), summing to 1.9 min.", "r²SCAN relaxation, 7 runs: from 21 s (13 atoms, 144 k-points, 5 steps) to 82 s (26 atoms, 32 k-points, spin-polarised, 8 steps) on 16 vCPUs (AMD EPYC), summing to 4.2 min.", "r²SCAN single point, 3 runs (26 atoms, spin-polarised, light settings): from 53 s (32 k-points) to 59 s (24 k-points) on 16 vCPUs (AMD EPYC), summing to 2.8 min.", "r²SCAN single point with band energies, 2 runs (13 atoms, 144 k-points, spin-polarised): 26 s (bands at 9 k-points) and 35 s (bands at 95 k-points) on 16 vCPUs (AMD EPYC).", "Together these used 2.9 vCPU-hours."]}}